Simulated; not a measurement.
{"formula": "V5W(PO4)6", "space_group": "P1", "property": "magnetic ground state among collinear orders", "method": {"name": "r²SCAN+U (U = 1 eV on V and 3 eV on W)", "program": "dft", "known_error": "On oxides and halides with a U in our tests, it told rightly whether a magnet has a net moment or is an antiferromagnet in 158 of 184, missed measured ordered moments by 0.3 μB on average, and gave an order to 10 of 11 that really have none. Its competing phases and elements may have used any of our builds. Put on one zero, their energies agreed within 0.13 meV per atom in nine of ten, but about one magnetic run in fifty ended in another state."}, "notes": ["The moments are spins alone, and a site's is that within a sphere whose radius is about 0.4 of its atom's shortest bond. That holds only a third to three quarters of a 4d or 5d ion's spin.", "A label such as V3 counts that element's sites, in the structure's order.", "The values with spin–orbit coupling rest on a further run, with no atom moved and the spins started along c. All the others leave it out.", "The gap in r²SCAN+U may be too narrow, but a U on Mo or W can also open a gap in a crystal that is really a metal.", "The magnetic orders were compared without spin–orbit coupling, which is strong on W, and can change which is lowest.", "With a U, an order of the d orbitals can distort a crystal far more than it really does."], "caution": "Some of these results are doubtful; see the notes after them.", "structure": {"cell": {"a": 8.468, "b": 8.515, "c": 8.528, "alpha": 60.6, "beta": 60.99, "gamma": 60.96}, "sites": [["V", "1a", 0, 0, 0], ["V", "1a", 0.1418, 0.1378, 0.1407], ["V", "1a", 0.4996, 0.4989, 0.5005], ["V", "1a", 0.642, 0.6394, 0.6393], ["V", "1a", 0.8561, 0.8594, 0.8592], ["W", "1a", 0.3556, 0.3561, 0.3567], ["P", "1a", 0.0359, 0.7519, 0.4583], ["P", "1a", 0.2461, 0.5427, 0.9528], ["P", "1a", 0.4569, 0.0347, 0.7528], ["P", "1a", 0.5433, 0.953, 0.2478], ["P", "1a", 0.7533, 0.4577, 0.0356], ["P", "1a", 0.9516, 0.2452, 0.5432], ["O", "1a", 0.0006, 0.1787, 0.3879], ["O", "1a", 0.0078, 0.8039, 0.6162], ["O", "1a", 0.0569, 0.9088, 0.2609], ["O", "1a", 0.0891, 0.7371, 0.9464], ["O", "1a", 0.1122, 0.3174, 0.5007], ["O", "1a", 0.1803, 0.3852, 0.0006], ["O", "1a", 0.2378, 0.5872, 0.4343], ["O", "1a", 0.26, 0.0574, 0.9071], ["O", "1a", 0.3187, 0.4987, 0.1127], ["O", "1a", 0.3871, 0.9992, 0.1797], ["O", "1a", 0.4081, 0.5561, 0.7609], ["O", "1a", 0.4371, 0.2369, 0.5866], ["O", "1a", 0.497, 0.8853, 0.6817], ["O", "1a", 0.4979, 0.1127, 0.3195], ["O", "1a", 0.5552, 0.76, 0.41], ["O", "1a", 0.588, 0.4353, 0.2365], ["O", "1a", 0.614, 0.0071, 0.8105], ["O", "1a", 0.6828, 0.4962, 0.8845], ["O", "1a", 0.7377, 0.9468, 0.0925], ["O", "1a", 0.7587, 0.4055, 0.5577], ["O", "1a", 0.8078, 0.6157, 0.0086], ["O", "1a", 0.8859, 0.6797, 0.4943], ["O", "1a", 0.9096, 0.2611, 0.0572], ["O", "1a", 0.9454, 0.088, 0.739]], "relaxed_in": "r²SCAN+U (U = 1 eV on V and 3 eV on W)", "starting_structure": "a calculated one from the Alexandria database"}, "values": {"magnetic_order": "ferrimagnetic", "kind_of_order_is_decided_in_this_method": false, "net_moment_μB_per_formula_unit": 1.0, "magnetisation_T": 0.026, "site_moments_μB": {"V3": 2.29, "V4": -1.5, "V5": 1.51, "V1": -2.3, "V2": 1.49, "W": -0.43}, "with_spin_orbit": {"sizes_of_spin_moments_μB": {"V": {"from": 1.49, "to": 2.3}, "W": 0.41}, "net_spin_moment_μB_per_formula_unit": 1.04}, "without_it_on_the_same_k_points": {"sizes_of_spin_moments_μB": {"V": {"from": 1.49, "to": 2.3}, "W": 0.43}, "net_spin_moment_μB_per_formula_unit": 1.0}, "list_of_orders": [{"order": "the ground state's order (spins opposed in all of the V3–V4 pairs at 2.95 Å, all of the V4–V5 pairs at 4.49 Å, none of the V3–V5 pairs at 4.96 Å and none of the V1–W pairs at 4.97 Å)", "energy_meV_per_magnetic_atom": -30}, {"order": "spins opposed in all of the V3–V4 pairs at 2.95 Å, all of the V4–V5 pairs at 4.49 Å, none of the V3–V5 pairs at 4.96 Å and half of the V1–W pairs at 4.97 Å", "energy_meV_per_magnetic_atom": -29}, {"order": "spins opposed in all of the V3–V4 pairs at 2.95 Å, all of the V4–V5 pairs at 4.49 Å, all of the V3–V5 pairs at 4.96 Å and half of the V1–W pairs at 4.97 Å", "energy_meV_per_magnetic_atom": -29}, {"order": "V opposed to W (spins opposed in none of the V3–V4 pairs at 2.95 Å, none of the V4–V5 pairs at 4.49 Å, none of the V3–V5 pairs at 4.96 Å and all of the V1–W pairs at 4.97 Å)", "energy_meV_per_magnetic_atom": -9.2}, {"order": "parallel spins", "energy_meV_per_magnetic_atom": 0}]}, "ground_state": {"method": "r²SCAN+U", "program": "dft", "energy_above_hull_meV_per_atom": 33}, "notes_on_the_results": {"notes": ["By their coarse meshes of k-points, the list's energies can be several meV off.", "The crystal's structure is within 0.1 Å of space group R3.", "The crystal's relaxation began in space group R3 with 36 atoms in the primitive cell, and didn't keep that symmetry.", "The lowest calculated mixture of competing phases rests on the fitted energy of W, with which that metal's compounds are usually off by 0.1 eV for each of its atoms, and seldom by over 0.3. Alloys and other metal-rich compounds of W are left out in r²SCAN+U, and one of them might lower the mixture.", "The magnetic order is undecided, since the lowest states are too close to rank with confidence. One of them has opposed spins and no net moment, and the values are for another. Spins are opposed in all of the V1–V2 pairs at 2.90 Å and in all of the V3–V4 pairs at 2.91 Å.", "This is the lowest state found from 88 collinear starts. The list's distances and energies, per V or W atom, are from rougher runs with fewer k-points, on the structure relaxed from parallel spins. With the two compared states relaxed and with the full k-points, this state lies 38 meV per V or W atom below parallel spins. The list leaves out further states, from −29 up.", "The electrons with a U may settle in several states, and this is the lowest that a search found in this cell. The orbitals with a U have less symmetry than the starting structure, and the atoms were free to follow. A run that starts from free atoms' orbitals, with high parallel spins, ends instead in a metal. That lies 22 meV per atom above the lowest state that a search of the orbitals finds, with both on a starting guess that a learned potential had relaxed and DFT hadn't."]}}